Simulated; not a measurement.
{"material": "amorphous Si₇₈B₂₂ oxynitride with 70% N", "nominal_atomic_percent": {"B": 9.17, "N": 40.83, "O": 17.5, "Si": 32.5}, "how_its_cells_were_made": "The learned potential PET-MAD-S 1.6 cooled 6 melts of about 101 atoms (starting temperature 3900 to 4300 K) at 110 to 120 K/ps, with its pressure corrected to DFT's, to 45% of their starting temperature, and then to 300 K in a few ps. VASP, in r²SCAN+rVV10 without spin, then relaxed each glass's atoms and volume at 0 K. Springs kept the hot anions from pairing. So fast a quench leaves more disorder than a real glass has, and the composition may really crystallise or unmix.", "cell": "Number 3 of 6. One cell's values scatter about the glass's.", "atoms_in_the_cell": {"B": 9, "N": 41, "O": 18, "Si": 33}, "structure": {"method": "A learned potential's quench, last relaxed in r²SCAN+rVV10 by our DFT code.", "cubic_cell_side_angstrom": 10.514, "positions_angstrom": {"B": [[9.91, 2.33, 3.15], [5.08, 9.24, 4.37], [8.98, 5.07, 9.66], [1.25, 4.43, 9.79], [8.86, 2.46, 1.17], [8.68, 1.4, 4.95], [5.22, 0.85, 2.82], [6.46, 4.88, 3.57], [4.46, 2.61, 7.63]], "N": [[1.79, 7.12, 8.59], [0.29, 7.4, 0.34], [9.74, 1.38, 0.76], [4.34, 8.47, 3.39], [6.39, 1.57, 2.47], [6.38, 7.3, 1.66], [5.04, 3.74, 8.3], [7.7, 2.71, 0.42], [1.18, 0.91, 5.81], [8.19, 9.03, 6.87], [1.63, 7.86, 2.99], [7.98, 6.69, 5.5], [6.93, 8.16, 9.45], [7.76, 9.9, 1.3], [6.16, 6.25, 7.28], [5.19, 0.2, 4.13], [7.86, 4.48, 8.93], [4.1, 7.73, 8.23], [9.09, 1.16, 3.57], [1.73, 5.69, 4.35], [8.95, 6.47, 2.66], [0.73, 2.7, 3.67], [3.0, 2.14, 7.8], [9.72, 4.84, 4.88], [2.11, 8.31, 5.94], [0.01, 5.14, 9.36], [5.21, 1.84, 6.66], [7.26, 3.62, 6.62], [5.88, 8.62, 5.42], [7.58, 0.86, 5.72], [2.66, 4.84, 9.62], [2.61, 9.25, 1.13], [4.87, 5.99, 9.79], [4.83, 3.21, 0.55], [8.71, 5.67, 0.41], [3.16, 2.19, 4.87], [2.16, 9.85, 7.91], [6.53, 4.66, 2.13], [10.2, 7.54, 5.13], [5.75, 6.06, 4.13], [9.51, 7.43, 8.16]], "O": [[4.12, 0.63, 1.99], [7.69, 9.6, 3.92], [10.42, 9.64, 1.53], [5.19, 9.34, 0.52], [7.22, 1.67, 8.42], [1.19, 0.89, 9.57], [3.66, 10.3, 5.94], [3.77, 0.56, 9.79], [2.08, 10.45, 3.53], [7.29, 4.06, 4.24], [9.16, 9.73, 9.55], [1.08, 3.28, 10.51], [0.95, 5.43, 1.85], [9.63, 2.48, 8.92], [3.67, 6.15, 2.24], [9.25, 2.51, 5.52], [1.32, 3.71, 6.18], [9.28, 3.18, 2.26]], "Si": [[6.25, 3.05, 1.35], [2.09, 10.05, 6.23], [1.05, 8.57, 1.28], [1.31, 7.37, 4.8], [3.27, 6.39, 9.16], [6.64, 8.69, 0.63], [10.06, 6.18, 1.35], [9.18, 6.38, 4.33], [8.06, 2.78, 9.26], [4.38, 4.26, 9.9], [7.7, 0.33, 2.82], [6.53, 4.62, 7.79], [5.63, 7.13, 8.7], [2.13, 6.12, 2.74], [9.25, 10.26, 0.57], [6.3, 6.89, 5.62], [2.57, 0.75, 8.75], [0.78, 4.21, 4.71], [3.91, 10.26, 0.64], [0.25, 6.83, 9.17], [7.52, 5.97, 1.65], [0.19, 2.03, 10.05], [5.04, 6.96, 2.78], [1.75, 1.4, 4.2], [4.4, 1.1, 5.36], [8.39, 3.89, 5.4], [8.36, 8.69, 8.58], [2.86, 9.17, 2.85], [2.62, 8.25, 7.66], [6.88, 1.96, 6.84], [2.14, 2.34, 6.35], [7.29, 9.68, 5.53], [9.11, 7.62, 6.47]]}}, "density": {"method": "The volume that VASP's r²SCAN+rVV10 gave after the learned potential's quench.", "known_error": "It was 4% from the measured density (root mean square) in 45 oxide glasses and dense films.", "g_per_cm3": 2.7}, "thermal_conductivity": {"method": "Calculated by the harmonic theory of Allen and Feldman, in r²SCAN+rVV10 without spin, by our plane-wave PAW DFT code. That relaxed the cell's atoms again at its volume, to 0.003 eV/Å, and found its force constants by perturbation theory, at 500 eV and Γ. They were interpolated to 4×4×4 wavevectors, with the long-ranged forces of the Born charges. A mode's diffusivity sums its couplings to the others by the heat flux, and we gave that sum's delta function a Gaussian's standard deviation of 1.9 meV, which is four spacings of the lower half of the modes. The modes have Bose–Einstein statistics, and the structure is frozen at every temperature. Anharmonicity, the long free paths of sound waves, any electrons' heat and a film's interfaces are left out.", "known_error": "It usually reads low, and it failed its check on films. For about 55 bulk oxide glasses at room temperature, it gave a median 0.8 of the measured value, and 0.65 to 1.1 for eight in ten. About a quarter of those were measured as diffusivities, which we multiplied by our own heat capacities. For 19 oxide and nitride films the median was 0.8 too, but that range was 0.5 to 1.6, and it predicted the changes between one laboratory's films no better than assuming none. In–Zn and In–Ga–Zn oxides read 0.45 to 0.75, and no oxide of Hf or Zr could be checked. Other temperatures are nearly unchecked, and the cold values can be much lower still, as Si₃N₄'s was at 100 K.", "cautions": ["Some of these results are doubtful; see the notes after them."], "at_300_k_w_per_m_k": 1.2, "along_x_y_and_z_at_300_k_w_per_m_k": [1.32, 1.12, 1.16], "by_temperature_w_per_m_k": {"100 K": 0.455, "150 K": 0.721, "200 K": 0.926, "250 K": 1.08, "300 K": 1.2, "400 K": 1.37, "500 K": 1.47, "600 K": 1.54}, "notes_on_the_results": {"cautions": ["In this cell, halving or doubling the Gaussian changes the value at 100 K by 11%."]}}, "dielectric_response": {"method": "Perturbation theory in r²SCAN+rVV10 by our DFT code, on a shifted 2×2×2 mesh, with the ions' part from the harmonic modes at Γ. One soft mode can dominate that part in a cell.", "known_error": "These weren't themselves checked against measurements. In 356 oxide cells both constants were a median 2% above those of a method in VASP, whose static constant erred by about 25% against measured oxides. That one was 1.6 to 1.8 times too high for five of nine films with much La or Zr, and only 0.4 to 0.6 of the four highest measured constants, those of Nb₂O₅, SrTa₂O₆, LaLuO₃ and a bismuth borate.", "electronic_dielectric_constant": 3.41, "static_dielectric_constant": 6.48, "mean_born_charges_e": {"B": 2.13, "N": -2.25, "O": -1.87, "Si": 3.23}}, "run_times": ["r²SCAN+rVV10 relaxation, perturbation theory with a field and Allen–Feldman sums in our DFT code (101 atoms): 335 s on 16 vCPUs (AMD EPYC)."]}